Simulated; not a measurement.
{"formula": "Hf3Ni2Pt2As4", "space_group": "Pm", "property": "plasma frequency and Fermi velocity", "method": {"name": "r²SCAN", "program": "The DFT code and BoltzTraP2 26.3.1", "known_error": "In our tests on 28 metals, its plasma frequencies missed the measured ones by 13% in the median and were mostly too high, most of all in the magnets Fe and FeSn, at 1.7 and 2.6 times the measured."}, "notes": ["BoltzTraP2 interpolated the bands from 798 irreducible k-points. The sums over the Fermi surface are at 300 K, without spin–orbit coupling. The plasma frequency is Drude's, unscreened. All electrons are taken to have one mean free path λ, which isn't calculated. Correlations that make electrons heavier are left out."], "caution": "Some of these results are doubtful; see the notes after them.", "values": {"plasma_frequency_eV": 1.33, "rms_fermi_velocity_1e5_m_per_s": 2.18, "resistivity_times_mean_free_path_1e-16_ohm_m2": 62.4, "lowest_plasma_frequency_eV": 0.76, "highest_plasma_frequency_eV": 1.61, "resistivity_times_mean_free_path_along_best_axis_1e-16_ohm_m2": 42.3, "resistivity_times_mean_free_path_along_worst_axis_1e-16_ohm_m2": 174}, "structure": {"cell": {"a": 6.517, "b": 3.866, "c": 7.412, "beta": 89.81}, "sites": [["Hf", "1a", 0, 0, 0], ["Hf", "1a", 0.4828, 0, 0.8758], ["Hf", "1b", 0.5551, 0.5, 0.5003], ["Ni", "1a", 0.3953, 0, 0.2411], ["Ni", "1b", 0.6317, 0.5, 0.1371], ["Pt", "1a", 0.8537, 0, 0.6119], ["Pt", "1b", 0.2037, 0.5, 0.7525], ["As", "1a", 0.2476, 0, 0.5334], ["As", "1a", 0.7689, 0, 0.288], ["As", "1b", 0.2656, 0.5, 0.1042], ["As", "1b", 0.7721, 0.5, 0.8384]], "relaxed_in": "r²SCAN", "starting_structure": "a calculated one from the Open Quantum Materials Database"}, "ground_state": {"method": "r²SCAN", "program": "dft", "energy_above_hull_meV_per_atom": 79, "magnetic_order": "none"}, "notes_on_the_results": {"notes": ["The plasma frequency is 1.61 eV along b, 1.45 along c and 0.76 along a, with a root mean square of 1.33. On their own k-mesh, these sums have 0.24 states per eV and atom at the Fermi level.", "The resistivity times λ is 42.3 × 10⁻¹⁶ Ω m² along b, 53.6 at 2° from the normal to the ab plane and 174 at 2° from a, with a harmonic mean of 62.4.", "In this method it has few carriers, whose number rests on a slight overlap of the bands, so these figures are only rough."]}, "run_times": {"this_property": ["r²SCAN single point with band energies, 5 runs (11 atoms, 240 k-points): from 24 s (bands at 116 k-points) to 68 s (bands at 798 k-points) on 16 vCPUs (AMD EPYC), summing to 3.5 min.", "BoltzTraP2, band interpolation and Boltzmann transport, 3 runs (11 atoms, 4 bands): from 2 s (116 irreducible k-points) to 4 s (798 irreducible k-points) on 4 vCPUs (Intel Xeon), summing to 9 s.", "Together these used 56 vCPU-minutes."]}}